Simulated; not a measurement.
{"formula": "Na2NpO3", "space_group": "C2/m", "property": "electric field gradients and quadrupole couplings", "method": {"name": "r²SCAN+U (U = 1 eV on Np)", "program": "dft", "known_error": "In our tests on 74 crystals, none a known magnet or with a U, 83 quadrupole couplings lay typically 10% from the measured ones, but small ones can be far off, and in four salts with nearly degenerate d orbitals Fe's Mössbauer splittings were mostly 1.6 to 3 times too large."}, "notes": ["The gradients are for atoms at rest. Vzz is the tensor's principal value of largest size. A coupling is the size of eQVzz/h, for the isotope's tabulated quadrupole moment Q (Stone, IAEA, INDC(NDS)-0833, 2021). A site's number counts its element's sites in the structure's order.", "Spin–orbit coupling is left out, which can move the gradients at and beside Np. In our tests it moved some heavy elements' by next to nothing, and Bi's in Bi₂Se₃ by over half.", "The gradients are those of the magnetic state, whose order, uneven filling of the orbitals or slight distortion can give a site a gradient or an asymmetry that the structure's symmetry forbids. Where it makes a site's atoms differ, the largest is given. An NQR line leaves out the hyperfine field of that order, which would split it.", "The remaining notes are on the crystal's structure and ground state.", "The ground state's moments on neptunium are the spins alone, without the orbital moments that spin–orbit coupling brings. The real moments on neptunium, and their order, may be quite different, or they may vanish.", "With spin–orbit coupling a gap in r²SCAN+U is usually too narrow, so it needn't be nearer the real one than the gap without.", "r²SCAN+U can choose the wrong magnetic order, or give one to a crystal that really has none."], "caution": "The crystal's structure or ground state is in some doubt; see the notes after the results.", "structure": {"cell": {"a": 6.002, "b": 10.352, "c": 5.863, "beta": 110.34}, "sites": [["Na", "2a", 0, 0, 0], ["Na", "2d", 0, 0.5, 0.5], ["Na", "4g", 0, 0.3432, 0], ["Np", "4h", 0, 0.1672, 0.5], ["O", "4i", 0.2123, 0, 0.7237], ["O", "8j", 0.2439, 0.1816, 0.2819]], "relaxed_in": "r²SCAN+U (U = 1 eV on Np)", "starting_structure": "a calculated one from the Alexandria database"}, "values": {"sites": {"Na1": {"Vzz_1e21_V_per_m2": -1.17, "asymmetry": 0.33, "Vzz_axis": "towards a neighbouring O", "isotope": "23Na", "quadrupole_coupling_size_MHz": 2.94, "highest_NQR_line_MHz": 1.5}, "Na2": {"Vzz_1e21_V_per_m2": 0.64, "asymmetry": 0.17, "Vzz_axis": "at 64° to its shortest bond (to O)", "isotope": "23Na", "quadrupole_coupling_size_MHz": 1.62, "highest_NQR_line_MHz": 0.814}, "Na3": {"Vzz_1e21_V_per_m2": 0.71, "asymmetry": 0.4, "Vzz_axis": "towards a neighbouring O", "isotope": "23Na", "quadrupole_coupling_size_MHz": 1.78, "highest_NQR_line_MHz": 0.912}, "Np": {"Vzz_1e21_V_per_m2": null}, "O1": {"Vzz_1e21_V_per_m2": 0.25, "asymmetry": 0.53, "isotope": "17O", "quadrupole_coupling_size_MHz": 0.157, "highest_NQR_line_MHz": 0.045}, "O2": {"Vzz_1e21_V_per_m2": 0.38, "asymmetry": 0.23, "isotope": "17O", "quadrupole_coupling_size_MHz": 0.234, "highest_NQR_line_MHz": 0.069}}}, "ground_state": {"method": "r²SCAN+U", "program": "dft", "energy_above_hull_meV_per_atom": 0, "magnetic_order": "ferromagnetic", "kind_of_order_is_decided_in_this_method": false}, "notes_on_the_results": {"notes": ["In 10²¹ V/m², Vzz comes out as +25.4 (asymmetry 0.14) at Np. That isn't given as a value, since the f shell may be partly filled, and this calculation can't be relied on for which of its orbitals are filled.", "The remaining notes are on the crystal's structure and ground state.", "The magnetic order is undecided, since the lowest states are too close to rank with confidence.", "The electrons with a U may settle in several states, and this is the lowest that a search found in this cell."]}, "run_times": {"this_property": ["r²SCAN+U single point with electric field gradients (12 atoms, 384 k-points, spin-polarised): 54 s on 16 vCPUs (Intel Xeon)."]}}